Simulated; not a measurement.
{"formula": "Ca3Ga3SbSi2O14", "space_group": "P321", "property": "orbital make-up of the electronic states", "method": {"name": "r²SCAN, with Löwdin's projections of the states", "program": "our DFT code", "known_error": "In our tests on 61 crystals, our DFT code and VASP agreed within 0.05 eV on a centre and 1 point on a share nine times in ten, but another choice of orbitals often changes a share by 10 to 60% of itself, and typically moves a centre by 0.1 eV, or by 0.3 for an early metal's d and 0.7 for a metal's p."}, "notes": ["Our DFT code projects the states on free atoms' orbitals, made orthogonal by Löwdin's method, and our own script averages over energy, so counts and shares are approximate.", "A shell's centre is the mean energy of the middle 80% of its filled states, over all its element's atoms, and its marks are the means around their 10% and 90% points. Its count includes its share of the bonds, so a formally empty shell has one too.", "What a shell has below the lowest energy that is counted, as in the 2s bands of N, O and F, is left out, so its count can be short.", "Energies are from the valence-band top, and states are counted down to −12 eV, or −17 for Ga 4s and Sb 5s. A shell may have gaps between its marks, so its centre is a mean and needn't be a level. Weight in a distant band can pull a mark far out, and the centre too.", "The shares of the highest filled and the lowest empty state are means over any states that are degenerate with them. Those within 0.3 eV can differ, since a flatter band nearby can outweigh that state.", "The empty d shell of Ca is projected on for the shares, and not for the counts.", "The d shell of Ca is wide enough to take in part of the neighbours' states, so its weight in the filled states can be too high.", "These states are calculated without spin–orbit coupling, which would split Sb 5p.", "The remaining notes are on the crystal's structure and ground state.", "The gap in r²SCAN is typically 20 to 30% too narrow, by our tests."], "caution": "Some of these results are doubtful; see the notes after them.", "values": {"filled_shells": {"Ga 4s": {"electrons_per_atom": 0.5, "centre_eV": -5.53, "lower_mark_eV": -7.1, "upper_mark_eV": -3.4}, "Ga 4p": {"electrons_per_atom": 0.8, "centre_eV": -3.33, "lower_mark_eV": -5.2, "upper_mark_eV": -1.6}, "Sb 5s": {"electrons_per_atom": 0.7, "centre_eV": -7.36, "lower_mark_eV": -8.3, "upper_mark_eV": -5.7}, "Sb 5p": {"electrons_per_atom": 1.0, "centre_eV": -3.97, "lower_mark_eV": -5.2, "upper_mark_eV": -2.3}, "Si 3p": {"electrons_per_atom": 0.9, "centre_eV": -3.46, "lower_mark_eV": -5.0, "upper_mark_eV": -1.4}, "O 2p": {"electrons_per_atom": 5.1, "centre_eV": -1.97, "lower_mark_eV": -4.9, "upper_mark_eV": -0.3}}, "shares_within_0.3_eV_of_the_valence_band_top_percent": {"O 2p": 95, "Ca 3d": 2, "Si 3p": 1, "the rest": 2}, "shares_within_0.3_eV_of_the_conduction_band_bottom_percent": {"O 2p": 17, "Sb 5s": 15, "Ga 4s": 13, "Ca 3d": 2, "Ga 4p": 1, "the rest": 52}, "shares_of_the_highest_filled_state_percent": {"O 2p": 96, "Ca 3d": 1, "Si 3p": 1, "the rest": 2}, "shares_of_the_lowest_empty_state_percent": {"O 2p": 14, "Sb 5s": 13, "Ga 4s": 13, "Ca 3d": 2, "the rest": 58}}, "structure": {"cell": {"a": 8.099, "c": 4.994}, "sites": [["Ca", "3e", 0.4265, 0, 0], ["Ga", "3f", 0.7467, 0, 0.5], ["Sb", "1a", 0, 0, 0], ["Si", "2d", "1/3", "2/3", 0.4512], ["O", "2d", "1/3", "2/3", 0.7712], ["O", "6g", 0.0857, 0.2256, 0.7661], ["O", "6g", 0.156, 0.68, 0.3128]], "relaxed_in": "r²SCAN", "starting_structure": "a calculated one from the Materials Cloud three-dimensional crystals database, as copied in the data set Massive Atomic Diversity"}, "ground_state": {"method": "r²SCAN", "program": "our DFT code", "energy_above_hull_meV_per_atom": 0, "magnetic_order": "none"}, "notes_on_the_results": {"notes": ["The rest of the states lies in shells that aren't named, such as most elements' outer s, or in no orbital, as between the atoms. At the conduction-band bottom it is so large that the named shells are a poor description. Most metals' empty p shells aren't projected on, so their neighbours' counts and shares take in part of that weight."]}, "run_times": {"this_property": ["Our DFT code, r²SCAN single point with density of states, 2 runs (23 atoms, 80 k-points, 704-point k-mesh for the density of states): 56 to 60 s each on 16 vCPUs.", "Of these, the runs added for the analysis of the shells used 16 vCPU-minutes.", "Of these, the runs added for the analysis of the band edges used 15 vCPU-minutes."]}}